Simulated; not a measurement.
{"formula": "InSiTe3", "space_group": "C2/m", "property": "point defect", "of": {"defect": "interstitial H"}, "method": {"name": "HSE06 supercell at one k-point, with the atoms held where r²SCAN+rVV10 left them after a search in PBEsol, and corrected for its size", "program": "VASP 6.6.1, with our DFT code for the band gap and the permittivities, and pydefect 0.10.1 for the correction", "known_error": "Hydrogen's levels were 0.09 eV from measured ones on average in eight semiconductors."}, "notes": ["Charges from +1 to −1 were calculated, in a supercell of 50 atoms whose images lie 11.9 Å apart. There, at one mean-value k-point, away from Γ, VASP relaxed 14 defect structures with PBEsol, and then, with r²SCAN+rVV10, the best at each charge that the defect held. A relaxation stops, often at its first step in the second functional, once it is predicted to gain under 4 meV more in the first or 8 meV in the second, and that gain is counted. One that runs out of steps may have up to 50 meV left. The size correction (after Kumagai and Oba) uses a static permittivity of 8 to 20 by axis.", "Only its likeliest places were calculated, so a lower one may have been missed. Only the nearest neighbours are listed, so longer bonds may be left out.", "The remaining notes are on the crystal's structure and ground state.", "Without spin–orbit coupling, a narrow gap in r²SCAN+rVV10 of a compound of Sb, Te, Hg or Tl can be too wide as well as too narrow.", "With spin–orbit coupling a gap in r²SCAN+rVV10 is usually too narrow, so it needn't be nearer the real one than the gap without."], "caution": "Some of these results are doubtful; see the notes after them.", "values": {"host_band_gap_eV": 1.1, "stable_charges": [1, -1], "further_charges_may_be_stable": true, "transition_levels": [{"charges": "+1/-1", "above_valence_band_eV": 1.0, "below_conduction_band_eV": 0.09}]}, "structure": {"cell": {"a": 7.067, "b": 12.245, "c": 7.675, "beta": 107.58}, "sites": [["In", "4g", 0, 0.1669, 0], ["Si", "4i", 0.4477, 0, 0.8418], ["Te", "4i", 0.2461, 0, 0.2591], ["Te", "8j", 0.2449, 0.1696, 0.7413]], "relaxed_in": "r²SCAN+rVV10", "starting_structure": "a calculated one from the Alexandria database"}, "ground_state": {"method": "r²SCAN+rVV10", "program": "our DFT code", "energy_above_hull_meV_per_atom": 0, "magnetic_order": "none"}, "notes_on_the_results": {"notes": ["VASP then ran HSE06 on three of the defect's structures and on the perfect cell, with the atoms held. Those are the states that were stable in r²SCAN or might become so, and the hybrid hasn't tested any other charge. The valence-band top is the perfect cell's highest level, moved by r²SCAN's step from its k-point to the true top, and the gap of 1.1 eV is HSE06's by our DFT code. These values leave out spin–orbit coupling, which narrows the ground state's gap by 0.14 eV.", "As the Fermi level rises through the gap, the defect's charge goes from +1 to −1. (+1/−1) lies 1.00 eV above the valence-band top and 0.09 eV below the conduction-band bottom. It takes more than one electron at once, but there the charge 0 lies 0.06 eV higher by a hydrogen-like estimate, so near that a negative U isn't shown.", "Counting from the valence-band top, the study from r²SCAN+rVV10's energies, in the same gap, has (+1/−1) at 0.98 eV.", "At a charge of +1, it has 1 Te at 1.71 Å. At a charge of −1, it has 1 Si at 1.48 Å.", "The level (+1/−1) lies so near the conduction-band bottom that the charge −1 may not be stable."]}, "run_times": {"this_property": ["Our DFT code, r²SCAN single point, 2 runs (10 atoms): 6 s (30 k-points) and 16 s (135 k-points) on 4 vCPUs (AMD EPYC).", "Our DFT code, r²SCAN single point with band energies (10 atoms, 80 k-points, bands at 131 k-points): 10 s on 16 vCPUs (AMD EPYC).", "Our DFT code, r²SCAN single point with band energies, 2 runs (10 atoms, 80 k-points): 12 s (bands at 35 k-points) and 12 s (bands at 30 k-points) on 4 vCPUs (AMD EPYC).", "Our DFT code, HSE06 single point with band energies (10 atoms, 48 k-points, bands at 5 k-points): 2.3 min on 16 vCPUs (AMD EPYC).", "Our DFT code, r²SCAN single point with band energies (10 atoms, 4×4×4 k-mesh, bands at 4 k-points): 12 s on 4 vCPUs (AMD EPYC).", "Our DFT code, r²SCAN DFPT Γ-point phonons, permittivity and Born charges with their ground state (10 atoms, 80 k-points, 7×7×7 k-mesh for the density and further k-points of its own for the field's response): 2.3 min on 16 vCPUs (AMD EPYC).", "pydefect, finite-size charge corrections, 16 runs: 2 to 3 s each on 4 vCPUs (AMD EPYC), summing to 35 s.", "Its runs, timed or not, include those on the perfect crystal, and the semilocal search for the defect's structures."]}}